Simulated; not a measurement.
{"formula": "Cs3ThPu2Se6", "space_group": "C2/m", "property": "magnetic ground state among collinear orders", "method": {"name": "r²SCAN+rVV10", "program": "dft", "known_error": "On compounds of Ce, Yb and the actinides in our tests, it told rightly whether a magnet has a net moment or is an antiferromagnet in 29 of 41, and gave moments to 30 of 43 that have no magnetic order."}, "notes": ["The moments are spins alone, and a site's is that within a sphere whose radius is about 0.4 of its atom's shortest bond.", "A label such as Se1 counts that element's sites, in the structure's order.", "The values with spin–orbit coupling rest on a further run, with no atom moved and the spins started along c. All the others leave it out. A small change in an actinide's spin doesn't show that the coupling matters little.", "The polarisation is averaged over about 0.1 eV.", "A partly filled 5f shell has several states in r²SCAN, and a calculation can end in one that is up to 0.1 eV per atom above the lowest, with another gap and another ranking of the magnetic orders. In our tests, r²SCAN's volumes for metals with moments on plutonium ran from 6% too small to 10% too large.", "The moments on plutonium are the spins alone, without the orbital moment, which opposes the spin and is usually as large or larger. The real moments on plutonium, and their order, may be quite different, and in many such metals they vanish. With five 5f electrons plutonium's real moment is about 1 μB at most, and with six it is zero, so a larger spin here doesn't mean a larger real moment.", "r²SCAN+rVV10 can give a metal moments that are too large, or that the real one lacks, and can choose the wrong order."], "caution": "Some of these results are doubtful; see the notes after them.", "values": {"magnetic_order": "ferromagnetic", "kind_of_order_is_decided_in_this_method": false, "net_moment_μB_per_formula_unit": 11.0, "magnetisation_T": 0.31, "site_moments_μB": {"Th": 0.06, "Pu": 5.13, "Se1": -0.04, "Se2": -0.04}, "spin_polarisation_at_fermi_level_percent": 100, "whole_band_gap_of_the_insulating_spin_eV": 2.76, "with_spin_orbit": {"sizes_of_spin_moments_μB": {"Pu": 4.94}, "net_spin_moment_μB_per_formula_unit": 10.7}, "without_it_on_the_same_k_points": {"sizes_of_spin_moments_μB": {"Pu": 5.13}, "net_spin_moment_μB_per_formula_unit": 11.0}, "list_of_orders": [{"order": "spins opposed in 1/3 of the Pu–Pu pairs at 4.36 Å and all at 8.69 Å", "energy_meV_per_magnetic_atom": -10.1}, {"order": "spins opposed in 1/3 of the Pu–Pu pairs at 4.36 Å and half at 8.69 Å", "energy_meV_per_magnetic_atom": -9.6}, {"order": "spins opposed in 1/3 of the Pu–Pu pairs at 4.36 Å and none at 8.69 Å", "energy_meV_per_magnetic_atom": -9.4}, {"order": "spins opposed in 2/3 of the Pu–Pu pairs at 4.36 Å and none at 8.69 Å", "energy_meV_per_magnetic_atom": -5.6}, {"order": "parallel spins", "energy_meV_per_magnetic_atom": 0}, {"order": "spins opposed in all of the Pu–Pu pairs at 4.36 Å and none at 8.69 Å", "energy_meV_per_magnetic_atom": 6.6}]}, "structure": {"cell": {"a": 7.532, "b": 13.104, "c": 8.688, "beta": 106.89}, "sites": [["Cs", "2a", 0, 0, 0], ["Cs", "4g", 0, 0.331, 0], ["Th", "2d", 0, 0.5, 0.5], ["Pu", "4h", 0, 0.1665, 0.5], ["Se", "4i", 0.2356, 0, 0.6912], ["Se", "8j", 0.2268, 0.3365, 0.6905]], "relaxed_in": "r²SCAN+rVV10", "starting_structure": "a calculated one from the Alexandria database"}, "ground_state": {"method": "r²SCAN+rVV10", "program": "dft", "energy_above_hull_meV_per_atom": 0}, "notes_on_the_results": {"notes": ["By their coarse meshes of k-points, the list's energies can be several meV off.", "The magnetic order is undecided, since the states that were compared may fill their orbitals differently. The values are for the one that ends lowest.", "This is the lowest state found from ten collinear starts. The list's distances and energies, per Pu, are from rougher runs with fewer k-points, on the structure relaxed from parallel spins. With the full k-points, and relaxed only where that promised a gain, the best other state lies 14.1 meV per Pu higher. The list leaves out further states, from −4.2 up.", "The list has an opposed order 10.1 meV per Pu below parallel spins, and no final run has, so they probably reached different fillings of the orbitals. So the order is in doubt, and the final runs' difference needn't be a coupling of the spins.", "The ground state's Fermi level lies about 0.1 eV above a gap of about 0.3 eV, with 1 electron between them for every 12 atoms. It is a half-metal, with its gap in the minority spin. DFT can miss strong correlation in the 5f bands of plutonium, so the real states at the Fermi level may be quite different."]}}